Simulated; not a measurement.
{"formula": "Co3RuS8", "space_group": "R-3", "property": "magnetocrystalline anisotropy and orbital moments", "method": {"name": "r²SCAN with spin–orbit coupling, in the projected form, by second variation, summed by tetrahedra, without the spins' canting", "program": "dft", "known_error": "On 20 ferromagnetic metals in our tests, given their measured structures and orders, it had the measured easy direction for 16 and the anisotropy constant within a factor of two for 10, but another order can reverse its sign. r²SCAN has no unique form for spins that can tilt. On 60 random magnets with small cells, in the DFT code but with smearing, older PAW data and coarser k-meshes, the spin–orbit part in its multicollinear form, which we trust less, differed from the projected form's by a median of 21%, and had the other sign for 6."}, "notes": ["The anisotropy is for 0 K, and includes the dipolar energy. We haven't tested the orbital moments against measurements.", "The remaining notes are on the crystal's structure and ground state.", "Without a U, r²SCAN can turn an insulating sulfide or selenide with moments into a metal, as r²SCAN did GaV₄S₈ in our tests, though most such metals had no gap in HSE06 either.", "r²SCAN can give a metal moments that are too large, or that the real one lacks, and can choose the wrong order."], "caution": "Some of these results are doubtful; see the notes after them.", "structure": {"cell": {"a": 7.882, "c": 9.598}, "sites": [["Co", "9d", 0.5, 0, 0.5], ["Ru", "3b", 0, 0, 0.5], ["S", "6c", 0, 0, 0.1088], ["S", "18f", 0.0188, 0.2606, 0.3687]], "relaxed_in": "r²SCAN", "starting_structure": "a calculated one, made by putting other elements into a structure from the Materials Project or the Crystallography Open Database and relaxing it with the learned potential PET-OMat"}, "values": {"anisotropy_constant_MJ_per_m3": 0.02, "anisotropy_energy_meV_per_magnetic_atom": 0.007, "easy_axis": "c", "direction_is_clear_of_the_k_point_error": false, "spin_magnetisation_T": 0.2, "orbital_moments_μB": {"spins along c": {"Co": 0.031, "Ru": 0.002}, "spins along a": {"Co": 0.033, "Ru": 0.007}}}, "ground_state": {"method": "r²SCAN", "program": "dft", "energy_above_hull_meV_per_atom": 12, "magnetic_order": "ferromagnetic"}, "notes_on_the_results": {"notes": ["Spin–orbit coupling is added to the collinear state by second variation. In r²SCAN the spin moments within atomic spheres are Co 1.10, Ru −0.10 μB.", "The easy axis comes out as c. Spins at right angles to it, along a, cost 0.0070 meV per magnetic atom more, so K = 0.0195 MJ/m³, to within about 0.0324 from the k-points and how they are summed. K is too near its error, so which direction is easier isn't settled.", "In meV per magnetic atom, the energy along a less that along c is made of +0.0298 from spin–orbit coupling in second variation with smearing, −0.0232 from removing the smearing and +0.0004 from the dipolar fields between the atoms (without a sample's shape). Half the change in each element's spin–orbit energy is Co +0.0401, Ru +0.0056, S −0.0161. That splits what two elements cause together equally between them, and would add up to the first part if second order were exact. The shares leave out what removing the smearing adds, so they are at best a rough guide to which element causes the anisotropy.", "Orbital moments are means over a site's atoms, projected on orthogonalised (Löwdin) atomic orbitals, in second variation, and positive where parallel to the atom's spin.", "The anisotropy field 2|K|/M would be 0.242 T and the hardness 0.77, but no field, magnetic hardness or energy product is given as a value, since K's sign isn't settled.", "The dipolar part is summed over the spin density of the run without spin–orbit coupling. It leaves out each atom's field on itself, taking an atom to be all the points that lie nearest to it.", "In its projected form, r²SCAN sees the spin density only along the direction that is being tested, so a tilt of the spins away from that direction has no exchange field. Symmetry lets the spins cant when they lie along some of these directions. The projected form leaves out the energy of that canting, which can exceed the whole anisotropy, and reverse its sign.", "The finest k-mesh has 2,048 points. The directions' energies are summed on it by tetrahedra, which have no smearing but converge more slowly with the k-mesh. The density, the spin and orbital moments and the elements' shares have a Gaussian smearing of 0.1 eV. The PAW data and the cutoff, of 561 eV, are the defaults of the DFT code."]}, "run_times": {"this_property": ["r²SCAN single point (12 atoms, 256 k-points, spin-polarised): 23 s on 4 vCPUs (Intel Xeon).", "NumPy and SciPy, dipolar sum over the spin density: 7 s on 4 vCPUs (Intel Xeon).", "r²SCAN single point with force-theorem magnetic anisotropy, continued from the converged state (12 atoms, 256 k-points, 2,048-point k-mesh for the non-self-consistent bands, spin-polarised): 4.1 min on 4 vCPUs (Intel Xeon).", "Together these used 18 vCPU-minutes."]}}